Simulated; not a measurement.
{"formula": "Ba3MoO6", "space_group": "P2_1/c", "property": "Seebeck coefficient against doping and temperature", "of": {"carriers": "holes"}, "method": {"name": "Boltzmann equation at a constant relaxation time, on r²SCAN's bands with spin–orbit coupling", "program": "The DFT code and BoltzTraP2 26.3.1", "known_error": "In our only tests with gaps over 1 eV in r²SCAN, on three oxides and TiCoSb, whose gaps reach 2.2 eV, it fell short of all 14 measured coefficients, typically by a third. Our checks add no k-points between the lines that a note describes, so a value can occasionally be off by several times what they show, above all where many bands cross near an edge, as in a supercell."}, "notes": ["Each mass is that of one parabolic band with as many holes and the same conductivity or Seebeck coefficient.", "The values without an axis are for grains of all orientations side by side. In so low a symmetry the axes are the conductivity's principal ones, which are found anew at each doping and temperature.", "While one sign of carrier conducts, the coefficient depends on how the relaxation time changes with energy, and not on its length. The second set of values has scattering in proportion to the density of states, which in doped crystals missed measurements by more, nearly always falling short, and sometimes had the wrong sign.", "Doping only moves the Fermi level in the static crystal's bands, which is crude at 10²¹ per cm³. Phonon drag and polarons are left out, and whether the crystal can be so doped or so heated isn't calculated.", "The remaining notes are on the crystal's structure and ground state.", "The gap in r²SCAN is typically 20 to 30% too narrow, by our tests."], "caution": "Some of these results are doubtful; see the notes after them.", "structure": {"cell": {"a": 6.138, "b": 6.291, "c": 10.621, "beta": 124.56}, "sites": [["Ba", "2a", 0, 0, 0], ["Ba", "4e", 0.259, 0.0399, 0.7477], ["Mo", "2d", 0.5, 0, 0.5], ["O", "4e", 0.2007, 0.0384, 0.2911], ["O", "4e", 0.2896, 0.6749, 0.0413], ["O", "4e", 0.3901, 0.251, 0.0583]], "relaxed_in": "r²SCAN", "starting_structure": "a calculated one from the Alexandria database"}, "values": {"net_doping_per_cm3": [1e+18, 1e+19, 1e+20, 1e+21], "seebeck_coefficient_microvolt_per_K": {"300 K": [757, 559, 361, 167], "600 K": [807, 609, 410, 211], "900 K": [838, 639, 441, 242]}, "seebeck_coefficient_with_scattering_by_density_of_states_microvolt_per_K": {"300 K": [716, 518, 321, 138], "600 K": [798, 599, 401, 207], "900 K": [833, 635, 436, 239]}, "seebeck_coefficient_by_axis_microvolt_per_K": {"best conducting": {"300 K": [754, 556, 358, 164], "600 K": [805, 606, 408, 208], "900 K": [834, 636, 437, 238]}, "second": {"300 K": [764, 565, 368, 172], "600 K": [807, 609, 410, 210], "900 K": [834, 635, 436, 237]}, "third": {"300 K": [753, 555, 357, 165], "600 K": [812, 613, 415, 217], "900 K": [850, 652, 453, 256]}}, "conductivity_over_relaxation_time_1e18_per_ohm_m_s": {"300 K": [0.0052, 0.052, 0.51, 4.7], "600 K": [0.0036, 0.036, 0.35, 3.3], "900 K": [0.0027, 0.027, 0.27, 2.6]}, "conductivity_over_relaxation_time_by_axis_1e18_per_ohm_m_s": {"best conducting": {"300 K": [0.0066, 0.065, 0.65, 5.8], "600 K": [0.0044, 0.044, 0.44, 4.1], "900 K": [0.0033, 0.033, 0.33, 3.1]}, "second": {"300 K": [0.0056, 0.056, 0.55, 5.2], "600 K": [0.0039, 0.039, 0.39, 3.7], "900 K": [0.003, 0.03, 0.3, 2.8]}, "third": {"300 K": [0.0034, 0.034, 0.33, 3.0], "600 K": [0.0023, 0.023, 0.23, 2.1], "900 K": [0.0018, 0.018, 0.18, 1.7]}}, "fermi_level_below_the_valence_band_top_eV": {"300 K": [-0.17, -0.11, -0.05, 0.02], "600 K": [-0.4, -0.28, -0.16, -0.03], "900 K": [-0.63, -0.46, -0.28, -0.09]}, "conductivity_mass_in_electron_masses": {"300 K": [5.5, 5.5, 5.5, 6.1], "600 K": [7.9, 7.9, 8.0, 8.6], "900 K": [10, 10, 10, 11]}, "seebeck_mass_in_electron_masses": {"300 K": [7.7, 7.7, 7.7, 7.2], "600 K": [5.7, 5.7, 5.6, 5.3], "900 K": [4.8, 4.8, 4.8, 4.6]}, "highest_power_factor_over_relaxation_time_1e10_W_per_m_K2_s": {"300 K": 13, "600 K": 15, "900 K": 15}, "doping_at_that_power_factor_per_cm3": {"300 K": 8e+20, "600 K": 1e+21, "900 K": 1e+21}, "seebeck_coefficient_at_that_power_factor_microvolt_per_K": {"300 K": 183, "600 K": 211, "900 K": 242}, "gap_of_these_bands_eV": 2.56}, "ground_state": {"method": "r²SCAN", "program": "dft", "energy_above_hull_meV_per_atom": 23, "magnetic_order": "none"}, "notes_on_the_results": {"notes": ["The holes are so heavy that they may hop rather than move in bands, which the calculation assumes.", "The bands have a gap of 2.56 eV, against a gap of 2.56 eV without spin–orbit coupling.", "Within 0.3 eV of their top, the valence bands have maxima at the zone-boundary point k = (0, 0.5, 0.5) (one valley, shared by 2 bands), at the zone-boundary point k = (0.5, 0, 0) (one valley, 0.22 eV lower), at the zone-boundary point k = (0.5, 0, −0.5) (one valley, 0.29 eV lower) and at the zone-boundary point k = (0, 0.5, 0) (one valley, 0.29 eV lower). Here k is in the reciprocal axes of the conventional cell. Valleys with a barrier of under 15 meV between them count as one. Where two bands cross, the interpolation can make the crossing look like a valley.", "The sums count the calculated bands' states within 1.2 eV of the band edges, with BoltzTraP2's limit on the Fermi function's argument (fd._FD_XMAX) set to 60. For the second set, our script finds the mean squared velocity at each energy in bins of 0.005 meV, on up to eight randomly shifted k-meshes.", "BoltzTraP2 interpolated the bands from 442 k-points that symmetry leaves distinct, and misses further points near the edges by about 1 meV. The crystal's lattice planes lie up to 8.7 Å apart, so each k-point near a band edge was put on a line of 16 across the zone, at right angles to those planes. As a check, the sums were repeated with lines of half as many, and with a Fourier series that is smoother from one line to the next, each time with other random shifts. That changes the given tables of Seebeck coefficients and conductivities by 3% or less, with a coefficient's size taken as at least 86 μV/K and at most 500.", "The highest power factor is sought among the dopings of 10¹⁷ to 10²¹ per cm³ that give the coefficient the carriers' own sign, and leave the Fermi level within 0.5 eV of the gap. At 600 and 900 K it is still rising at one of those limits."]}, "run_times": {"this_property": ["r²SCAN+SOC single point with band energies, 2 runs (20 atoms, 36 k-points): 28 s (bands at 39 k-points) and 74 s (bands at 139 k-points) on 16 vCPUs (AMD EPYC).", "r²SCAN+SOC single point with band energies, 2 runs (20 atoms, 36 k-points, bands at 155 k-points): 60 s to 4.2 min each on 16 vCPUs (Intel Xeon).", "BoltzTraP2, band interpolation and Boltzmann transport, 3 runs (20 atoms, 24 bands): from 28 s (226 irreducible k-points) to 35 s (442 irreducible k-points) on 4 vCPUs (AMD EPYC), summing to 95 s.", "BoltzTraP2, band interpolation and search for valleys (20 atoms, 24 bands, 138 irreducible k-points): 2 s on 4 vCPUs (Intel Xeon).", "Together these used 1.9 vCPU-hours."]}}